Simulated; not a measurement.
{"formula": "Nd3Cu4Ge4", "space_group": "Immm", "property": "orbital make-up of the electronic states", "method": {"name": "r²SCAN, with Löwdin's projections of the states", "program": "our DFT code", "known_error": "In our tests on 61 crystals, our DFT code and VASP agreed within 0.05 eV on a centre and 1 point on a share nine times in ten, but another choice of orbitals often changes a share by 10 to 60% of itself, and typically moves a centre by 0.1 eV, or by 0.3 for an early metal's d and 0.7 for a metal's p."}, "notes": ["Our DFT code projects the states on free atoms' orbitals, made orthogonal by Löwdin's method, and our own script averages over energy, so counts and shares are approximate.", "A shell's centre is the mean energy of the middle 80% of its filled states, over all its element's atoms, and its marks are the means around their 10% and 90% points. Its count includes its share of the bonds, so a formally empty shell has one too.", "Energies are from the Fermi level, and states are counted down to −12 eV, or −17 for Nd 5d, Ge 4s and Ge 4p. A shell may have gaps between its marks, so its centre is a mean and needn't be a level. Weight in a distant band can pull a mark far out, and the centre too.", "Densities of states are of both spins, and are converged to about 5%, except beside narrow peaks and in dips. Those at the Fermi level are averaged over about 0.1 eV, so beside a steep edge they take in its tail.", "The rest of the states lies in shells that aren't named, such as most elements' outer s, or in no orbital, as between the atoms. Most metals' empty p shells aren't projected on, so their neighbours' counts and shares take in part of that weight.", "The d shell of Nd is wide enough to take in part of the neighbours' states, so its weight in the filled states and at the Fermi level can be too high.", "The remaining notes are on the crystal's structure and ground state.", "Nd is calculated as trivalent, with its 4f electrons held in the core, so their moment and levels are left out. Its PAW file is pslibrary's, regenerated with an added f projector that was set by agreement with VASP."], "values": {"filled_shells": {"Nd 5d": {"electrons_per_atom": 2.3, "centre_eV": -2.48, "lower_mark_eV": -7.4, "upper_mark_eV": -0.5}, "Cu 3d": {"electrons_per_atom": 9.7, "centre_eV": -3.02, "lower_mark_eV": -3.8, "upper_mark_eV": -2.0}, "Ge 4s": {"electrons_per_atom": 1.4, "centre_eV": -8.61, "lower_mark_eV": -10.0, "upper_mark_eV": -4.4}, "Ge 4p": {"electrons_per_atom": 3.2, "centre_eV": -2.53, "lower_mark_eV": -5.0, "upper_mark_eV": -0.7}}, "states_at_the_fermi_level_per_eV_per_atom": 0.21, "mean_states_per_eV_per_atom_in_ranges_from_the_fermi_level": {"−1.5 to 0 eV": 0.61, "−0.3 to 0 eV": 0.3, "0 to 0.3 eV": 0.15, "0 to 1.5 eV": 0.24}, "shares_at_the_fermi_level_percent": {"Nd 5d": 43, "Ge 4p": 34, "Cu 3d": 15, "Ge 4s": 2, "the rest": 6}, "states_at_the_fermi_level_per_eV_per_atom_of_its_element": {"Nd 5d": 0.33, "Cu 3d": 0.09, "Ge 4s": 0.011, "Ge 4p": 0.2}}, "structure": {"cell": {"a": 4.31, "b": 6.71, "c": 14.272}, "sites": [["Nd", "2a", 0, 0, 0], ["Nd", "4j", 0.5, 0, 0.3662], ["Cu", "8l", 0, 0.3158, 0.3348], ["Ge", "4h", 0, 0.1873, 0.5], ["Ge", "4i", 0, 0, 0.2159]], "relaxed_in": "r²SCAN", "starting_structure": "a calculated one from the Materials Project"}, "ground_state": {"method": "r²SCAN", "program": "our DFT code", "energy_above_hull_meV_per_atom": 15, "magnetic_order_without_4f_moments": "none"}, "notes_on_the_results": {"notes": ["Within 1.5 eV of the Fermi level the density of states, per eV and atom and averaged over about 0.1 eV, is highest (0.97) at −0.90 eV. Within 1.5 eV of the Fermi level it is lowest (0.13) at +0.25 eV."]}, "run_times": {"this_property": ["Our DFT code, r²SCAN single point with density of states (11 atoms, 9×9×9 k-mesh, 16×16×16 k-mesh for the density of states): 74 s on 16 vCPUs (AMD EPYC)."]}}